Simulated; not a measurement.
{"formula": "Cs3InPu2Br9", "space_group": "C2/m", "property": "magnetic ground state among collinear orders", "method": {"name": "r²SCAN+rVV10", "program": "dft", "known_error": "On compounds of Ce, Yb and the actinides in our tests, it told rightly whether a magnet has a net moment or is an antiferromagnet in 29 of 41, and gave moments to 30 of 43 that have no magnetic order."}, "notes": ["The moments are spins alone, and a site's is that within a sphere whose radius is about 0.4 of its atom's shortest bond.", "The values with spin–orbit coupling rest on a further run, with no atom moved and the spins started along c. All the others leave it out. A small change in an actinide's spin doesn't show that the coupling matters little.", "The polarisation is averaged over about 0.1 eV.", "A partly filled 5f shell has several states in r²SCAN, and a calculation can end in one that is up to 0.1 eV per atom above the lowest, with another gap and another ranking of the magnetic orders. In our tests, r²SCAN's volumes for metals with moments on plutonium ran from 6% too small to 10% too large. An order of the 5f electrons can distort a crystal far more here than it really does: in our tests it strained a cubic one by 3.5%.", "The moments on plutonium are the spins alone, without the orbital moment, which opposes the spin and is usually as large or larger. The real moments on plutonium, and their order, may be quite different, and in many such metals they vanish. With five 5f electrons plutonium's real moment is about 1 μB at most, and with six it is zero, so a larger spin here doesn't mean a larger real moment.", "Without a U, r²SCAN+rVV10 can turn an insulating oxide or halide with moments into a metal.", "r²SCAN+rVV10 can give a metal moments that are too large, or that the real one lacks, and can choose the wrong order."], "caution": "Some of these results are doubtful; see the notes after them.", "structure": {"cell": {"a": 14.33, "b": 8.232, "c": 10.431, "beta": 91.57}, "sites": [["Cs", "2a", 0, 0, 0], ["Cs", "4i", 0.3362, 0, 0.3409], ["In", "2c", 0, 0, 0.5], ["Pu", "4i", 0.3282, 0, 0.8337], ["Br", "2b", 0, 0.5, 0], ["Br", "4e", 0.25, 0.25, 0], ["Br", "4i", 0.1449, 0, 0.7191], ["Br", "8j", 0.1122, 0.2521, 0.3392]], "relaxed_in": "r²SCAN+rVV10", "starting_structure": "a calculated one from the Alexandria database"}, "values": {"magnetic_order": "ferromagnetic", "kind_of_order_is_decided_in_this_method": false, "net_moment_μB_per_formula_unit": 11.0, "magnetisation_T": 0.21, "site_moments_μB": {"Pu": 5.15}, "spin_polarisation_at_fermi_level_percent": 100, "whole_band_gap_of_the_insulating_spin_eV": 3.25, "with_spin_orbit": {"sizes_of_spin_moments_μB": {"Pu": 4.98}, "net_spin_moment_μB_per_formula_unit": 10.72}, "without_it_on_the_same_k_points": {"sizes_of_spin_moments_μB": {"Pu": 5.15}, "net_spin_moment_μB_per_formula_unit": 11.0}, "list_of_orders_from_another_structure_or_filling": [{"order": "spins opposed in none of the Pu–Pu pairs at 5.87 Å, none at 5.95 Å and all at 8.34 Å", "energy_meV_per_magnetic_atom": -0.7}, {"order": "parallel spins", "energy_meV_per_magnetic_atom": 0}, {"order": "spins opposed in none of the Pu–Pu pairs at 5.87 Å, all at 5.95 Å and none at 8.34 Å", "energy_meV_per_magnetic_atom": 0.4}, {"order": "spins opposed in all of the Pu–Pu pairs at 5.87 Å, none at 5.95 Å and none at 8.34 Å", "energy_meV_per_magnetic_atom": 5.9}, {"order": "spins opposed in all of the Pu–Pu pairs at 5.87 Å, all at 5.95 Å and none at 8.34 Å", "energy_meV_per_magnetic_atom": 33}]}, "ground_state": {"method": "r²SCAN+rVV10", "program": "dft", "energy_above_hull_meV_per_atom": 95}, "notes_on_the_results": {"notes": ["By their coarse meshes of k-points, the list's energies can be several meV off.", "The runs in the list of orders had another structure, spin state or filling of the orbitals than the ground state, so their energies don't measure the coupling of its spins.", "The crystal's relaxation moved far from the starting structure.", "The crystal's relaxation began in space group P-3m1 with 15 atoms in the primitive cell, and didn't keep that symmetry.", "The magnetic order is undecided, since the lowest states are too close to rank with confidence. One of them has opposed spins and no net moment, and the values are for another. The pairs that Br bridges at over 140° are Pu–Br–Pu at 5.87 Å (180°) and 5.95 Å (180°).", "This is the lowest state found from 16 collinear starts. The list's distances and energies, per Pu, are from rougher runs with fewer k-points, on one structure close to the final one. With the two compared states relaxed and with the full k-points, the best other state lies 0.4 meV per Pu higher. The list leaves out further states, from +34 up.", "The starting structure's symmetry leaves electrons in a partly filled degenerate level, so strains that split it were tried too, and led to this state.", "Parallel spins gain 90 meV per Pu on leaving the crystal's symmetry, under which the electrons share a degenerate level's orbitals equally. That comes from filling some of those orbitals rather than others, together with the distortion, and mostly from the filling if the atoms hardly move.", "Spin–orbit coupling, which the search of orders leaves out, splits an f shell's levels by itself, so the real crystal may gain nothing by distorting.", "The ground state's Fermi level lies about 0.1 eV above a gap of about 0.4 eV, with 1 electron between them for every 15 atoms. It is a half-metal, with its gap in the minority spin. DFT can miss strong correlation in the 5f bands of plutonium, so the real states at the Fermi level may be quite different."]}}